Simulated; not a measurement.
{"formula": "ScGa2AlS6", "space_group": "C2/c", "property": "refractive index and optical absorption", "method": {"name": "r²SCAN by independent particles, moved to HSE06's gap, without excitons, local fields, phonons or spin–orbit coupling", "program": "dft", "known_error": "In our tests on 54 crystals with direct gaps over 1.2 eV, it missed the refractive index measured below the gap by 3% on average, while Abbe numbers were about a quarter too high, and absorption near the edge was often only half the measured."}, "notes": ["The onsets share the error of HSE06's gap. In our tests on 150 semiconductors to which it gave 1 to 4 eV, HSE06 missed the measured gap by 0.3 eV on average, and was up to about 1 eV too narrow in ionic ones.", "Coordinates of k are in the reciprocal axes of the conventional cell.", "The remaining notes are on the crystal's structure and ground state.", "The gap in r²SCAN is typically 20 to 30% too narrow, by our tests."], "structure": {"cell": {"a": 11.756, "b": 10.993, "c": 6.317, "beta": 100.45}, "sites": [["Sc", "4e", 0, 0.094, 0.25], ["Ga", "8f", 0.1812, 0.4101, 0.2954], ["Al", "4e", 0, 0.7328, 0.25], ["S", "8f", 0.1162, 0.0945, 0.6376], ["S", "8f", 0.1201, 0.2468, 0.0925], ["S", "8f", 0.13, 0.4111, 0.6266]], "relaxed_in": "r²SCAN", "starting_structure": "a calculated one from the Alexandria database"}, "values": {"refractive_index_at_long_wavelengths": 2.48, "electronic_permittivity": 6.13, "refractive_index_at_589_nm": 2.62, "refractive_index_at_589_nm_by_polarisation": {"at 4° from a": 2.6, "along b": 2.63, "nearly perpendicular to the ab plane": 2.64}, "birefringence_at_long_wavelengths": 0.051, "birefringence_at_589_nm": 0.045, "abbe_number": null, "onset_of_direct_absorption_at_1_per_μm_eV": 2.66, "onset_above_band_gap_eV": 0.35, "onset_of_direct_absorption_at_10_per_μm_eV": 3.63, "direct_absorption_at_589_nm_per_μm": 0, "efficiency_of_an_ideal_solar_cell_0.5_μm_thick_by_direct_absorption_percent": 8.3}, "ground_state": {"method": "r²SCAN", "program": "dft", "energy_above_hull_meV_per_atom": 51, "magnetic_order": "none"}, "notes_on_the_results": {"notes": ["Every transition is moved up by 0.74 eV, which makes the least direct gap 2.55 eV, as in HSE06. The band gap in HSE06 is 2.31 eV, and without phonons nothing is absorbed between the two.", "The transition across r²SCAN's least direct gap, at a point near k = (0.21, 0, −0.37), is weak: its Kane energy 2|p|²/m is 0.07 eV, as a mean over polarisations. The first transition at that point whose mean Kane energy is 1 eV or more lies 1.83 eV higher.", "Some polarisation reaches 1 per μm at 2.57 eV, and at 2.81 eV all of them do, a spread of 0.24 eV. The first polarisation lies at 26° from a and the last along b, 90° apart.", "Up to 10 eV, the mean ε₂, smoothed by 0.1 eV, has a peak of 8.5 at 6.1 eV.", "The mean index rises by 0.1605 from 656 to 486 nm, for an Abbe number of 10.1, which doesn't count, since the crystal absorbs at or near those wavelengths.", "Sunlight (AM1.5G) offers 8.8 mA/cm² above the band gap of 2.31 eV, of which a film 500 nm thick on a mirror, with no reflection at its front, absorbs 4.5 by direct transitions. With only the radiative loss of a perfect absorber with that gap, a film's efficiency would be 8.3%."]}, "run_times": {"this_property": ["HSE06 single point with band energies (20 atoms, 30 k-points, bands at 5 k-points): 42 s on 16 vCPUs (AMD EPYC).", "r²SCAN single point with independent-particle optics, 2 runs (20 atoms, 48 k-points): 24 s (1 k-point for the optics, 43 empty bands) and 21 min (88 empty bands, k·p interpolation between the k-points) on 4 vCPUs (AMD EPYC).", "Together these used 95 vCPU-minutes."]}}